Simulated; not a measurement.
{"formula": "YVO4", "space_group": "I4_1/a", "property": "point defect", "of": {"defect": "Cl on O's site"}, "method": {"name": "r²SCAN supercell at one k-point, searched from several starting structures in PBEsol, relaxed in VASP, given its energies by single points in our DFT code, corrected for its size, and set against HSE06's band edges", "program": "VASP 6.6.1 for the supercells' structures, with our DFT code for their energies, our DFT code for the band edges and the permittivity, and pydefect 0.10.1 for the correction", "known_error": "Twenty donors' levels were 0.15 eV from measured ones on average, but the seven deeper than 0.1 eV were 0.4 off and the worst 1.4; formation energies were 0.5 eV off for Schottky and Frenkel pairs, nearly all in halides, and a like calculation of neutral oxygen vacancies was 0.8 eV off. All those tests but the oxygen vacancies' had VASP's energies for the supercells, and not our DFT code's. The cells weren't relaxed again in our DFT code, which would usually change the energies only slightly. A capture's relaxation and emission peak are more sensitive to that."}, "notes": ["Charges from +1 to −1 were calculated, in a supercell of 60 atoms whose images lie 9.7 Å apart. There, at one mean-value k-point, away from Γ, VASP relaxed seven defect structures with PBEsol, and then, with r²SCAN, the best at each charge that the defect held. A relaxation stops, often at its first step in the second functional, once it is predicted to gain under 4 meV more in the first or 8 meV in the second, and that gain is counted. One that runs out of steps may have up to 50 meV left. The size correction (after Kumagai and Oba) uses a static permittivity of 12.0 to 17.4 by axis.", "Only the nearest neighbours are listed, so longer bonds may be left out. In such a compound of V, HSE06's gap may be too wide as well as too narrow, and the levels' depths err with it. The edges' error also passes into the formation energies of charged states, and of those with a shallow or localised carrier.", "The remaining notes are on the crystal's structure and ground state.", "A real form can lie above another if it is made at high pressure or temperature. DFT can also misrank two forms, as r²SCAN puts rutile above anatase, and hcp Co above bcc.", "In our tests on thirteen oxides of pentavalent V, the gap in r²SCAN was from 13% narrower than the measured one to 30% wider, and more often wider."], "caution": "Some of these results are doubtful; see the notes after them.", "values": {"host_band_gap_eV": 4.4, "stable_charges": [1, 0], "further_charges_may_be_stable": true, "transition_levels": [{"charges": "+1/0", "above_valence_band_eV": 3.0, "below_conduction_band_eV": 1.4}], "formation_energy_with_fermi_level_at_valence_band_top_eV": {"+1": -1.31, "0": 1.69}, "formation_energy_with_fermi_level_in_mid_gap_eV": 0.89, "growth_for_these_energies": {"favours_the_defect": "most", "chemical_potentials_from_elements_at_0_K_eV": {"Cl": -1.45, "O": -2.71}, "in_equilibrium_with": ["solid YCl₃ from the Materials Project", "solid V₄O₇ from the Materials Project", "solid YOCl from the Materials Project"]}, "unpaired_electrons": {"+1": 0, "0": 1}, "capture_of_a_carrier": {"charge_before": 0, "captures": "hole", "zero_phonon_line_eV": 3.0, "relaxation_energy_eV": 0.84, "mean_phonon_energy_meV": 82, "huang_rhys_factor": null, "classical_barrier_to_nonradiative_capture_eV": null, "emission_peak_if_radiative_eV": 2.16, "emission_width_at_300_K_eV": 0.64}}, "structure": {"origin_choice": 2, "cell": {"a": 5.028, "c": 11.203}, "sites": [["Y", "4a", 0, 0.25, 0.125], ["V", "4b", 0, 0.25, 0.625], ["O", "16f", 0.1446, 0.0034, 0.2946]], "relaxed_in": "r²SCAN", "starting_structure": "a calculated one from the Materials Project"}, "ground_state": {"method": "r²SCAN", "program": "our DFT code", "energy_above_hull_meV_per_atom": 24, "magnetic_order": "none"}, "notes_on_the_results": {"notes": ["Aligned by the mean electrostatic potential, HSE06's valence-band top lies 0.71 eV below r²SCAN's, and its conduction-band bottom 0.56 eV above r²SCAN's, whose gap is 3.14 eV with the supercell's settings. Unless it is said below, a deep level stays put while those edges move, so its depth changes by that edge's shift.", "The formation energies and levels are from single points in our DFT code with r²SCAN, at the same k-point, on the structures that VASP relaxed: the perfect cell's and the defect's at charges of +1 and 0. The elements' energies are our DFT code's too, as the chemical potentials are. The structures, the spins, the orbitals that decide which states count and the relaxation that follows a capture are VASP's. So are r²SCAN's own gap and band edges above, and the energy by which the perfect crystal traps a carrier, which therefore compares only roughly with the energies here.", "At a charge of +1, it has 1 V at 2.33 Å, 2 Y at 2.61 to 2.64 Å and 4 O at 2.74 to 2.80 Å, where O had 1 V at 1.72 Å, 2 Y at 2.35 to 2.38 Å and 4 O at 2.71 to 2.75 Å, and one V atom has moved 0.8 Å away from the defect's site. At a charge of 0, with one unpaired electron and 81% of the atoms' spin on one V, it has 1 V at 2.31 Å, 2 Y at 2.61 Å and 2 O at 2.74 to 2.80 Å, where O had 1 V at 1.72 Å, 2 Y at 2.35 to 2.38 Å and 2 O at 2.71 Å, and one V atom has moved 0.7 Å away from the defect's site.", "At a charge of 0 the defect can capture a hole from the valence-band top, which frees 3.00 eV. The atoms then move, by 1.6 amu^½ Å in mass-weighted distance, and give 0.84 eV to phonons, so the emission peaks at 2.16 eV. Of that relaxation, 0.28 eV is the correction for the cell's size, mostly for the ions' polarisation beyond it. The motion and its forces are only those within the cell. By the forces that set off that motion, the phonons' mean energy is 82 meV. That makes the band 0.62 eV wide at half its height in the cold, and 0.64 eV at 300 K. The classical barrier to capture and the Huang–Rhys factor are too sensitive to the small forces that were left on the initial structure to be given. Any error in HSE06's gap passes into these energies. Stiff modes rule the phonons' mean energy, so a Huang–Rhys factor made from it would be a lower bound. The hole is taken from its band's edge, though by this method it first traps itself in this crystal, by 0.31 eV, which would lower the zero-phonon line by as much. In our tests in GaN, this method's emission peaks were 0.15 to 0.9 eV too low.", "At a charge of −1 the extra electrons spread widely from each of the search's usual starting structures that settled in PBEsol, whose conduction band lies too low. A DX centre isn't ruled out.", "Cl₂ and O₂ are taken as no richer than at 1000 K and 1 bar, and all else is at 0 K. With the Fermi level less than 1.31 eV above the valence-band top its energy is below zero, so it would form until it had pushed the Fermi level back.", "The remaining notes are on the crystal's structure and ground state.", "The crystal lies 24 meV per atom above another structure of this formula, a measured one (COD 9009764) in space group I4_1/amd."]}, "run_times": {"this_property": ["Our DFT code, r²SCAN single point, 4 runs: from 4 s (12 atoms, 75 k-points) to 42 s (60 atoms, 1 k-point, spin-polarised) on 4 vCPUs (Intel Xeon), summing to 1.7 min.", "Our DFT code, HSE06 single point with band energies (12 atoms, 32 k-points, bands at 2 k-points): 19 s on 16 vCPUs (Intel Xeon).", "Our DFT code, r²SCAN single point with band energies (12 atoms, 128 k-points, bands at 4 k-points): 6 s on 4 vCPUs (AMD EPYC).", "Our DFT code, r²SCAN DFPT Γ-point phonons, permittivity and Born charges with their ground state (12 atoms, 75 k-points, further k-points of its own for the field's response): 27 s on 4 vCPUs (Intel Xeon 6975P-C).", "pydefect, finite-size charge corrections, 8 runs: 2 s each on 4 vCPUs (AMD EPYC), summing to 16 s.", "Its runs, timed or not, include those on the perfect crystal, and any on an element, but not those behind its hull of competing phases."]}}